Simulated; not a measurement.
{"formula": "AcRhSiN", "space_group": "P4/nmm", "property": "orbital make-up of the electronic states", "method": {"name": "r²SCAN, with Löwdin's projections of the states", "program": "our DFT code", "known_error": "In our tests on 61 crystals, our DFT code and VASP agreed within 0.05 eV on a centre and 1 point on a share nine times in ten, but another choice of orbitals often changes a share by 10 to 60% of itself, and typically moves a centre by 0.1 eV, or by 0.3 for an early metal's d and 0.7 for a metal's p."}, "notes": ["Our DFT code projects the states on free atoms' orbitals, made orthogonal by Löwdin's method, and our own script averages over energy, so counts and shares are approximate.", "A shell's centre is the mean energy of the middle 80% of its filled states, over all its element's atoms, and its marks are the means around their 10% and 90% points. Its count includes its share of the bonds, so a formally empty shell has one too.", "What a shell has below the lowest energy that is counted, as in the 2s bands of N, O and F, is left out, so its count can be short.", "Energies are from the Fermi level, and states are counted down to −12 eV. A shell may have gaps between its marks, so its centre is a mean and needn't be a level. Weight in a distant band can pull a mark far out, and the centre too.", "Densities of states are of both spins, and are converged to about 5%, except beside narrow peaks and in dips. Those at the Fermi level are averaged over about 0.1 eV, so beside a steep edge they take in its tail.", "The rest of the states lies in shells that aren't named, such as most elements' outer s, or in no orbital, as between the atoms. Most metals' empty p shells aren't projected on, so their neighbours' counts and shares take in part of that weight.", "The d shell of Ac is wide enough to take in part of the neighbours' states, so its weight in the filled states and at the Fermi level can be too high.", "The f shell of Ac is empty in the free atom, so its count is mixed in from other states, and its weight in the filled states and at the Fermi level depends much on the projection.", "The values leave out spin–orbit coupling."], "values": {"filled_shells": {"Ac 6d": {"electrons_per_atom": 1.6, "centre_eV": -3.33, "lower_mark_eV": -6.7, "upper_mark_eV": -0.5}, "Ac 5f": {"electrons_per_atom": 0.4, "centre_eV": -3.59, "lower_mark_eV": -7.5, "upper_mark_eV": -0.9}, "Rh 4d": {"electrons_per_atom": 8.3, "centre_eV": -3.3, "lower_mark_eV": -5.6, "upper_mark_eV": -1.7}, "Si 3p": {"electrons_per_atom": 2.2, "centre_eV": -4.27, "lower_mark_eV": -6.4, "upper_mark_eV": -1.2}, "N 2p": {"electrons_per_atom": 4.0, "centre_eV": -3.67, "lower_mark_eV": -5.6, "upper_mark_eV": -2.2}}, "states_at_the_fermi_level_per_eV_per_atom": 0.28, "mean_states_per_eV_per_atom_in_ranges_from_the_fermi_level": {"−1.5 to 0 eV": 0.26, "−0.3 to 0 eV": 0.32, "0 to 0.3 eV": 0.26, "0 to 1.5 eV": 0.36}, "shares_at_the_fermi_level_percent": {"Ac 6d": 32, "Rh 4d": 21, "Si 3p": 15, "N 2p": 13, "Ac 5f": 6, "the rest": 13}, "states_at_the_fermi_level_per_eV_per_atom_of_its_element": {"Ac 6d": 0.36, "Ac 5f": 0.067, "Rh 4d": 0.24, "Si 3p": 0.17, "N 2p": 0.14}}, "structure": {"origin_choice": 2, "cell": {"a": 4.064, "c": 8.417}, "sites": [["Ac", "2c", 0.25, 0.25, 0.3353], ["Rh", "2a", 0.75, 0.25, 0], ["Si", "2c", 0.25, 0.25, 0.8531], ["N", "2c", 0.25, 0.25, 0.6433]], "relaxed_in": "r²SCAN", "starting_structure": "a calculated one from the Alexandria database"}, "ground_state": {"method": "r²SCAN", "program": "our DFT code", "energy_above_hull_meV_per_atom": 0, "magnetic_order": "none"}, "notes_on_the_results": {"notes": ["Within 1.5 eV of the Fermi level the density of states, per eV and atom and averaged over about 0.1 eV, is highest (0.50) at +1.10 eV. Within 1.5 eV of the Fermi level it is lowest (0.16) at −0.75 eV."]}, "run_times": {"this_property": ["Our DFT code, r²SCAN single point with density of states (8 atoms, 405 k-points, 2,048-point k-mesh for the density of states): 20 s on 16 vCPUs (Intel Xeon)."]}}